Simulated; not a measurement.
{"formula": "Cs2MgSn3Se8", "space_group": "P2_12_12_1", "property": "relaxed structure and ground state", "method": {"name": "r²SCAN", "program": "VASP 6.6.1", "in_general": "The crystal is relaxed with density functional theory in VASP, a plane-wave PAW code, using r²SCAN, a meta-GGA functional, with spin. DFT starts from a learned potential's guess (PET-MAD or PET-OMat) where that lies near the starting structure, and from the starting structure too where the guess goes far. A few collinear magnetic orders are tried wherever a moment survives, and the relaxation keeps the starting symmetry unless such an order lowers it. All this is at 0 K, for perfectly ordered crystals, without zero-point energy, spin–orbit coupling, a Hubbard U or long-range dispersion forces. VASP gives the energies, forces and stresses, and our own optimiser moves the atoms and the cell, with the stress corrected for the finite cutoff."}, "structure": {"cell": {"a": 8.004, "b": 13.161, "c": 18.666}, "sites": [["Cs", "4a", 0.2461, 0.193, 0.1551], ["Cs", "4a", 0.2486, 0.8694, 0.0543], ["Mg", "4a", 0.0178, 0.9989, 0.3478], ["Sn", "4a", 0.0061, 0.4811, 0.6518], ["Sn", "4a", 0.2334, 0.4347, 0.9843], ["Sn", "4a", 0.2355, 0.4482, 0.3196], ["Se", "4a", 0.0081, 0.1102, 0.9532], ["Se", "4a", 0.0102, 0.1036, 0.7394], ["Se", "4a", 0.0248, 0.8836, 0.2358], ["Se", "4a", 0.031, 0.8798, 0.4582], ["Se", "4a", 0.2325, 0.6214, 0.1549], ["Se", "4a", 0.24, 0.6237, 0.9486], ["Se", "4a", 0.245, 0.8686, 0.8509], ["Se", "4a", 0.2419, 0.637, 0.3563]], "relaxed_in": "r²SCAN", "starting_structure": "a measured one from the Crystallography Open Database", "before_relaxation": {"space_group": "P2_12_12_1", "cell": {"a": 7.905, "b": 12.766, "c": 18.474}, "sites": [["Cs", "4a", 0.2457, 0.1827, 0.1551], ["Cs", "4a", 0.2492, 0.8699, 0.0535], ["Mg", "4a", 0.0204, 0.9972, 0.3473], ["Sn", "4a", 0.0065, 0.482, 0.6519], ["Sn", "4a", 0.2327, 0.4298, 0.9848], ["Sn", "4a", 0.2371, 0.4483, 0.3198], ["Se", "4a", 0.0085, 0.1151, 0.9523], ["Se", "4a", 0.0126, 0.1069, 0.7389], ["Se", "4a", 0.027, 0.8819, 0.2333], ["Se", "4a", 0.0344, 0.8746, 0.458], ["Se", "4a", 0.2313, 0.6232, 0.1569], ["Se", "4a", 0.2395, 0.6228, 0.9497], ["Se", "4a", 0.2435, 0.8651, 0.8513], ["Se", "4a", 0.2442, 0.6418, 0.3559]]}}, "values": {"volume_Å3_per_atom": 35.11, "density_g_per_cm3": 4.32, "formation_energy_eV_per_atom": -0.894, "cohesive_energy_eV_per_atom": 3.25, "band_gap_eV": 1.76, "least_direct_gap_eV": 1.76, "magnetic_order": "none"}, "measured": ["Measured at an unlisted temperature: a = 7.905 Å, b = 12.766 Å and c = 18.474 Å (Morris et al., Chemistry of Materials, 2013; COD 4001811). The relaxed volume is 5.5% larger. In the measured cell, the relaxed fractional coordinates put every atom within 0.14 Å of its measured place. One Cs atom's nearest Cs in the measured crystal lies at 4.41 Å, and in the relaxed one those two lie 4.66 Å apart. Either the calculation or the measurement may be at fault, since published coordinates are often much less sure than the cell."], "notes_on_the_results": {"notes": ["Relaxed Cs₂MgSn₃Se₈: space group P2_12_12_1, 56 atoms in the primitive cell, 35.11 Å³ per atom, 4.32 g/cm³", "Neighbours: Cs1 has 9 Se at 3.75 to 4.36 Å [2 more Se at 4.64 to 4.69 Å]. Cs2 has 9 Se at 3.77 to 4.16 Å. Mg has 4 Se (1 at 2.57, 2 at 2.58 and 1 at 2.59 Å) [MgSe₄ tetrahedron, angles 99 to 115°]. Sn1, Sn2 and Sn3 have 4 Se at 2.48 to 2.60 Å [SnSe₄ tetrahedron, angles 96 to 118°]. Se1 and Se6 have 2 Sn at 2.56 to 2.60 Å (84 to 99° apart) and 3 Cs at 3.79 to 4.36 Å. Se2 and Se8 have 2 Sn at 2.55 to 2.60 Å (84 to 97° apart) and 2 Cs at 3.94 to 4.17 Å. Se3 and Se7 have 1 Sn at 2.48 to 2.50 Å, 1 Mg at 2.58 Å and 2 Cs at 3.75 to 3.89 Å. Se4 has 1 Sn at 2.48 Å, 1 Mg at 2.59 Å and 3 Cs (1 at 3.93, 1 at 4.15 and 1 at 4.20 Å). Se5 has 1 Sn at 2.49 Å, 1 Mg at 2.57 Å and 1 Cs at 3.77 Å. The shortest Sn–Sn distance is 3.45 Å and Mg–Sn 3.78 Å.", "Formation energy: −0.894 eV per atom, from bcc Cs (space group Im-3m), hcp Mg (space group P6_3/mmc), grey Sn (space group Fd-3m) and trigonal Se (space group P3_121).", "Magnetism: no moments survive from a start with parallel spins.", "Band gap (r²SCAN): 1.76 eV, direct, at Γ."]}, "run_times": {"this_calculation": ["The learned potential PET-MAD, first guess at the structure, which DFT may not use (56 atoms): 27 s on 4 vCPUs (AMD EPYC).", "VASP, r²SCAN single point (56 atoms, 4 k-points, spin-polarised, light settings): 20 min on 16 vCPUs (AMD EPYC).", "The learned potential PET-OMat, finite-difference Hessian to precondition DFT's relaxation, 3 runs (56 atoms): 18 to 22 s each on 4 vCPUs (AMD EPYC), summing to 62 s.", "VASP, r²SCAN relaxation, 2 runs (56 atoms, 4 k-points): 39 min (3 steps) and 1.8 h (8 steps) on 16 vCPUs (AMD EPYC).", "VASP, r²SCAN relaxation (56 atoms, 12 k-points, 3 steps): 63 min on 32 vCPUs (Intel Xeon).", "VASP, r²SCAN single point with band energies (56 atoms, 6 k-points, bands at 44 k-points): 5.1 h on 16 vCPUs (AMD EPYC).", "Together these used 160 vCPU-hours."]}}